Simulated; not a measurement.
{"formula": "Sm2As4O9", "space_group": "P-1", "property": "elastic stiffness", "method": {"name": "r²SCAN, from the stresses under strains of about 1% with the atoms relaxed, at 0 K", "program": "our DFT code", "known_error": "In our tests of r²SCAN on semiconductors and insulators without moments, the bulk modulus was typically 6% from the measured one (167 crystals), and the shear modulus 4%, mostly too high (57)."}, "notes": ["The constants are the independent ones, in Voigt's notation, with x along a and y in the plane of a and b.", "The first three moduli are a polycrystal's, as Hill's means of Reuss's and Voigt's bounds, and they give the sound speeds and the Debye temperature. The hydrostatic bulk modulus is a single crystal's, in the limit of zero pressure. The minimum conductivity is Cahill's estimate of what vibrations alone would carry in the same solid fully disordered, at high temperature, and isn't the crystal's.", "An elastically stable crystal can still have unstable vibrations.", "With 4f held in the core, any softening from those electrons' order or their response to a strain is left out. In our tests on 19 such crystals of trivalent lanthanides, eight of them elements, the bulk modulus was typically 4% from the measured one.", "The remaining notes are on the crystal's structure and ground state.", "Sm is calculated as trivalent, with its 4f electrons held in the core, so their moment and levels are left out. Its PAW file is pslibrary's, regenerated with an added f projector that was set by agreement with VASP.", "Sm's empty 4f level may really lie below the conduction band, and narrow the gap.", "The gap in r²SCAN is usually too narrow, unless a real 4f level lies inside it."], "caution": "Some of these results are doubtful; see the notes after them.", "structure": {"cell": {"a": 6.825, "b": 7.588, "c": 9.661, "alpha": 96.01, "beta": 104.06, "gamma": 104.44}, "sites": [["Sm", "2i", 0.2212, 0.0319, 0.4072], ["Sm", "2i", 0.2512, 0.5581, 0.3813], ["As", "2i", 0.1805, 0.2745, 0.0672], ["As", "2i", 0.2484, 0.4197, 0.7119], ["As", "2i", 0.3074, 0.8502, 0.705], ["As", "2i", 0.3188, 0.7408, 0.0837], ["O", "2i", 0.0032, 0.7258, 0.3306], ["O", "2i", 0.1007, 0.8215, 0.9967], ["O", "2i", 0.1278, 0.9601, 0.6261], ["O", "2i", 0.1335, 0.6036, 0.6426], ["O", "2i", 0.1782, 0.5158, 0.1183], ["O", "2i", 0.2202, 0.2494, 0.2474], ["O", "2i", 0.3433, 0.3704, 0.5604], ["O", "2i", 0.367, 0.8384, 0.2625], ["O", "2i", 0.4094, 0.8323, 0.5522]], "relaxed_in": "r²SCAN", "starting_structure": "a calculated one from the Materials Project"}, "values": {"bulk_modulus_GPa": 38.1, "shear_modulus_GPa": 27.4, "young_modulus_GPa": 66.2, "poisson_ratio": 0.21, "elastically_stable": true, "elastic_constants_GPa": {"C11": 129, "C12": 32.7, "C13": 10.4, "C22": 117, "C23": 14.2, "C33": 50.8, "C44": 25.2, "C55": 16.4, "C66": 36.6, "C14": -2.6, "C15": 0.5, "C16": -3.2, "C24": -8.0, "C25": 1.4, "C26": -0.6, "C34": -8.2, "C35": 11.7, "C36": -1.7, "C45": -0.1, "C46": 4.4, "C56": -3.9}, "density_g_per_cm3": 5.34, "hydrostatic_bulk_modulus_GPa": 30.5, "bulk_modulus_bounds_GPa": [30.5, 45.6], "shear_modulus_bounds_GPa": [23.2, 31.5], "universal_anisotropy_index": 2.3, "bulk_over_shear_modulus": 1.39, "young_moduli_along_x_y_z_GPa": [118, 104, 38.3], "linear_compressibilities_along_x_y_z_per_TPa": [4.81, 5.34, 22.7], "longitudinal_sound_speed_km_per_s": 3.73, "transverse_sound_speed_km_per_s": 2.26, "mean_sound_speed_km_per_s": 2.5, "debye_temperature_K": 299, "minimum_lattice_thermal_conductivity_W_per_m_K": 0.74}, "ground_state": {"method": "r²SCAN", "program": "our DFT code", "energy_above_hull_meV_per_atom": 2, "magnetic_order_without_4f_moments": "none"}, "notes_on_the_results": {"notes": ["The crystal is so anisotropic that its polycrystal's moduli are only a rough guide."]}, "run_times": {"this_property": ["Our DFT code, r²SCAN relaxation in a fixed cell for the elastic constants, 13 runs (30 atoms, 48 k-points): from 33 s (3 steps) to 69 s (7 steps) on 16 vCPUs (AMD EPYC), summing to 12 min."]}}